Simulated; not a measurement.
{"formula": "CaBiGaO5", "space_group": "C2/c", "property": "electronic permittivity and Born charges", "method": {"name": "HSE06 perturbation theory, with the ions held, on the structure from r²SCAN", "program": "dft", "known_error": "In our tests of HSE06 on 19 crystals without moments, the electronic permittivity was typically 2% from the measured one, and at worst 35% too low."}, "notes": ["The indices and the reflectance, at normal incidence, hold well below the gap and above the vibrations, and the polarisability is by Clausius and Mossotti's relation. A single permittivity is a mean over directions, and the single index and the reflectance follow from the mean electronic permittivity. The principal indices are listed lowest first, and the birefringence is their spread.", "Tensors have x along a and y in the plane of a and b, and a Born tensor is that of the atom at its site's listed position, with a row for each direction of the field. An element's sites are numbered in the structure's order.", "The values leave out spin–orbit coupling.", "The remaining notes are on the crystal's structure and ground state.", "The gap in r²SCAN is typically 20 to 30% too narrow, by our tests."], "caution": "Some of these results are doubtful; see the notes after them.", "structure": {"cell": {"a": 6.861, "b": 9.309, "c": 7.537, "beta": 114.34}, "sites": [["Ca", "4e", 0, 0.339, 0.25], ["Bi", "4a", 0, 0, 0], ["Ga", "4e", 0, 0.6855, 0.25], ["O", "4e", 0, 0.0924, 0.25], ["O", "8f", 0.1185, 0.2044, 0.6176], ["O", "8f", 0.1801, 0.4461, 0.9244]], "relaxed_in": "r²SCAN", "starting_structure": "a calculated one from the Alexandria database"}, "values": {"electronic_permittivity": 3.93, "refractive_index": 1.98, "principal_refractive_indices": [1.962, 1.981, 2.003], "birefringence": 0.042, "reflectance_below_the_gap": 0.108, "electronic_polarisability_Å3_per_formula_unit": 12.9, "electronic_permittivity_tensor": [[3.88, 0, 0.07], [0, 3.92, 0], [0.07, 0, 3.98]], "born_charges_e": [{"site": "Ca", "mean": 2.51, "tensor": [[2.61, 0, 0.28], [0, 2.75, 0], [0.32, 0, 2.16]]}, {"site": "Bi", "mean": 4.86, "tensor": [[4.68, -0.01, -0.58], [0.34, 4.46, -0.14], [0.08, 0.57, 5.43]]}, {"site": "Ga", "mean": 3.0, "tensor": [[2.71, 0, 0.73], [0, 3.42, 0], [-0.43, 0, 2.87]]}, {"site": "O1", "mean": -2.14, "tensor": [[-1.63, 0, 0.79], [0, -1.92, 0], [0.73, 0, -2.88]]}, {"site": "O2", "mean": -2.04, "tensor": [[-1.83, 0.23, 0.1], [0.23, -2.36, -0.52], [0.15, -0.5, -1.93]]}, {"site": "O3", "mean": -2.07, "tensor": [[-2.35, -0.47, -0.71], [-0.44, -1.99, -0.28], [-0.5, -0.35, -1.86]]}]}, "ground_state": {"method": "r²SCAN", "program": "dft", "energy_above_hull_meV_per_atom": 2, "magnetic_order": "none"}, "notes_on_the_results": {"notes": ["The structure's stability wasn't tested in HSE06. In r²SCAN a vibration at Γ is imaginary, at 42i cm⁻¹."]}, "run_times": {"this_property": ["HSE06 single point (16 atoms, 3×3×3 k-mesh): 16 s on 16 vCPUs (AMD EPYC).", "HSE06 DFPT permittivity and Born charges with their ground state (16 atoms, 3×3×3 k-mesh, further k-points of its own for the field's response): 2.2 min on 16 vCPUs (AMD EPYC).", "Together these used 39 vCPU-minutes."]}}